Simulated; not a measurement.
{"formula": "V3Sb(PO4)4", "space_group": "Pm", "property": "band gap and magnetic moments under pressure", "method": {"name": "r²SCAN+U (U = 1 eV on V), from cells of slightly less and more volume with the shape and atoms relaxed, at 0 K", "program": "dft", "known_error": "In our tests of r²SCAN on nine mostly stiff crystals without moments, the gap's dE/d ln V was on average 1.0 eV from the measured one and its dE/dP 7 meV per GPa, though a soft crystal's error per GPa can be many times that, and those tests say nothing of a magnet's slopes."}, "notes": ["The slopes leave out spin–orbit coupling, which can change them.", "The remaining notes are on the crystal's structure and ground state.", "In our tests on oxides, the gap in r²SCAN with a U missed measured ones by 0.5 eV on average, and was about as often too wide as too narrow.", "r²SCAN+U can choose the wrong magnetic order, or give one to a crystal that really has none."], "caution": "Some of these results are doubtful; see the notes after them.", "values": {"gap_slope_with_pressure_meV_per_GPa": -11.4, "gap_slope_with_log_volume_eV": 0.64, "least_direct_gap_slope_with_log_volume_eV": 0.04, "log_moment_slope_with_log_volume": 0.05, "hydrostatic_bulk_modulus_GPa": 56.2}, "structure": {"cell": {"a": 4.932, "b": 5.811, "c": 10.442, "beta": 85.66}, "sites": [["V", "1a", 0, 0, 0], ["V", "1a", 0.4346, 0, 0.5299], ["V", "1b", 0.508, 0.5, 0.9619], ["Sb", "1b", 0.9578, 0.5, 0.4566], ["P", "1a", 0.5883, 0, 0.8315], ["P", "1a", 0.8806, 0, 0.3366], ["P", "1b", 0.0489, 0.5, 0.1178], ["P", "1b", 0.4065, 0.5, 0.659], ["O", "1a", 0.1632, 0, 0.3834], ["O", "1a", 0.2815, 0, 0.8608], ["O", "1a", 0.6608, 0, 0.6883], ["O", "1a", 0.8667, 0, 0.1926], ["O", "1b", 0.0998, 0.5, 0.2573], ["O", "1b", 0.3388, 0.5, 0.8015], ["O", "1b", 0.7122, 0.5, 0.6268], ["O", "1b", 0.7494, 0.5, 0.0975], ["O", "2c", 0.2048, 0.2952, 0.0476], ["O", "2c", 0.278, 0.2871, 0.5953], ["O", "2c", 0.7067, 0.2027, 0.4056], ["O", "2c", 0.7266, 0.2032, 0.9033]], "relaxed_in": "r²SCAN+U (U = 1 eV on V)", "starting_structure": "a calculated one from the Materials Project"}, "ground_state": {"method": "r²SCAN+U", "program": "dft", "energy_above_hull_meV_per_atom": 86, "band_gap_eV": 1.24, "band_gap_with_spin_orbit_eV": 1.23, "magnetic_order": "ferromagnetic", "kind_of_order_is_decided_in_this_method": false}, "notes_on_the_results": {"notes": ["With 2% less and more volume (steps of 0.02 in ln V), and the shape and atoms relaxed, in the same magnetic order, the pressure changes by +1.11 and −1.14 GPa, which is a bulk modulus of 56.2 GPa. Each 1% of volume changes a by 0.34%, b by 0.38% and c by 0.29%, and the angles too.", "The r²SCAN+U gap changes by −10 meV when squeezed and by +16 meV when stretched, so dE/d ln V is 0.64 eV and dE/dP is −11.4 meV per GPa. The two sides differ, so that slope is rough.", "The least direct gap changes by 0 meV when squeezed and by +2 meV when stretched, so its dE/d ln V is 0.04 eV and its dE/dP is −0.6 meV per GPa. The two sides differ, so that slope is rough.", "The integral of the spin density's size, which is 0.27 μB per atom, changes by −0.10% when squeezed and by +0.11% when stretched, so d ln m/d ln V is 0.05. The net moment doesn't change.", "Its elastic constants didn't settle whether the structure is mechanically stable, and these results are for it with its symmetry kept.", "A slope of under 1 eV in the volume is within the method's error, so even its sign is unsure.", "The remaining notes are on the crystal's structure and ground state.", "The magnetic order is undecided, since the lowest states are too close to rank with confidence."]}, "run_times": {"this_property": ["r²SCAN+U relaxation in a fixed cell, 9 runs (24 atoms, 140 k-points, spin-polarised): from 67 s (2 steps) to 3.1 min (7 steps) on 16 vCPUs (AMD EPYC), summing to 19 min.", "r²SCAN+U single point with band energies, 3 runs (24 atoms, 140 k-points, bands at 62 k-points, spin-polarised): 51 to 57 s each on 16 vCPUs (AMD EPYC), summing to 2.7 min.", "Together these used 5.8 vCPU-hours."]}}